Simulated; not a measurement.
{"formula": "Na2Sc2ZrSe6", "space_group": "C2/m", "property": "orbital make-up of the electronic states", "method": {"name": "r²SCAN+rVV10, with Löwdin's projections of the states", "program": "our DFT code", "known_error": "In our tests on 61 crystals, our DFT code and VASP agreed within 0.05 eV on a centre and 1 point on a share nine times in ten, but another choice of orbitals often changes a share by 10 to 60% of itself, and typically moves a centre by 0.1 eV, or by 0.3 for an early metal's d and 0.7 for a metal's p."}, "notes": ["Our DFT code projects the states on free atoms' orbitals, made orthogonal by Löwdin's method, and our own script averages over energy, so counts and shares are approximate.", "A shell's centre is the mean energy of the middle 80% of its filled states, over all its element's atoms, and its marks are the means around their 10% and 90% points. Its count includes its share of the bonds, so a formally empty shell has one too.", "Energies are from the valence-band top, and states are counted down to −17 eV. A shell may have gaps between its marks, so its centre is a mean and needn't be a level. Weight in a distant band can pull a mark far out, and the centre too.", "The shares of the highest filled and the lowest empty state are means over any states that are degenerate with them. Those within 0.3 eV can differ, since a flatter band nearby can outweigh that state.", "The rest of the states lies in shells that aren't named, such as most elements' outer s, or in no orbital, as between the atoms. Most metals' empty p shells aren't projected on, so their neighbours' counts and shares take in part of that weight.", "The d shell of Sc is wide enough to take in part of the neighbours' states, so its weight in the filled states can be too high.", "These states are calculated without spin–orbit coupling, which would split Se 4p.", "The remaining notes are on the crystal's structure and ground state.", "The gap in r²SCAN+rVV10 is typically 20 to 30% too narrow, by our tests."], "structure": {"cell": {"a": 6.696, "b": 11.592, "c": 7.264, "beta": 107.98}, "sites": [["Na", "4g", 0, 0.1669, 0], ["Sc", "4h", 0, 0.3329, 0.5], ["Zr", "2c", 0, 0, 0.5], ["Se", "4i", 0.2591, 0, 0.2792], ["Se", "8j", 0.2405, 0.1652, 0.7215]], "relaxed_in": "r²SCAN+rVV10", "starting_structure": "a calculated one from the Alexandria database"}, "values": {"filled_shells": {"Sc 3d": {"electrons_per_atom": 1.6, "centre_eV": null, "lower_mark_eV": null, "upper_mark_eV": -1.3}, "Zr 4d": {"electrons_per_atom": 2.6, "centre_eV": null, "lower_mark_eV": null, "upper_mark_eV": -1.7}, "Se 4p": {"electrons_per_atom": 4.8, "centre_eV": -2.23, "lower_mark_eV": -3.6, "upper_mark_eV": -0.9}}, "shares_within_0.3_eV_of_the_valence_band_top_percent": {"Se 4p": 94, "Sc 3d": 3, "Zr 4d": 2, "the rest": 2}, "shares_within_0.3_eV_of_the_conduction_band_bottom_percent": {"Sc 3d": 40, "Zr 4d": 40, "Se 4p": 12, "the rest": 8}, "shares_of_the_highest_filled_state_percent": {"Se 4p": 99, "the rest": 1}, "shares_of_the_lowest_empty_state_percent": {"Sc 3d": 42, "Zr 4d": 40, "Se 4p": 10, "the rest": 8}}, "ground_state": {"method": "r²SCAN+rVV10", "program": "our DFT code", "energy_above_hull_meV_per_atom": 6, "magnetic_order": "none"}, "notes_on_the_results": {"notes": ["Part of Sc 3d lies far down, among the s bands, which pull its lower mark down to −8.2 eV, and can pull its centre too, which comes out at −2.43 eV, so neither is given as a value.", "Part of Zr 4d lies far down, among the s bands, which pull its lower mark down to −8.9 eV, and can pull its centre too, which comes out at −3.05 eV, so neither is given as a value."]}, "run_times": {"this_property": ["Our DFT code, r²SCAN+rVV10 single point with density of states (11 atoms, 100 k-points, 800-point k-mesh for the density of states): 46 s on 16 vCPUs (Intel Xeon)."]}}